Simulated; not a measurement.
{"formula": "C18H20MnN4O8", "space_group": "P-1", "property": "lattice thermal conductivity", "of": {"temperature_K": 600}, "method": {"name": "the phonons' Boltzmann equation with three-phonon, four-phonon and isotope scattering but none by spins, and wave-like tunnelling between branches, on forces from r²SCAN+rVV10", "program": "The DFT code, phono3py 4.13 and FourPhonon 1.3, with our own scripts for the force constants", "known_error": "In our tests near 300 K, some in PBEsol, crystals that were too anharmonic for this method or had imaginary modes came out at 0.3 to 4 times the measured value."}, "notes": ["The forces are those of the ferromagnetic state that was calculated, at 0 K. Heat that the spins carry is left out, and so is their scattering of phonons. That scattering would lower the lattice's part, above all where the spins are disordered. In our test at 300 K, MnF₂, MnO and MnTe, and NiO and Fe₂O₃ with a U, came out at 0.7 to 1.4 times their measured conductivities, but Cr₂O₃ at 3.4 times.", "An element's sites are numbered in the order in which the structure lists them.", "Wavevectors q are in the reciprocal axes of the conventional cell.", "The remaining notes are on the crystal's structure and ground state.", "Without a U, the gap in r²SCAN+rVV10 of a compound with moments on an open d shell can be several times too narrow.", "r²SCAN+rVV10 can choose the wrong magnetic order, or give one to a crystal that really has none."], "caution": "Some of these results are doubtful; see the notes after them.", "values": {"conductivity_W_per_m_K": null}, "structure": {"cell": {"a": 5.222, "b": 9.667, "c": 10.227, "alpha": 68.86, "beta": 75.5, "gamma": 80.28}, "sites": [["N", "2i", 0.2558, 0.7899, 0.0501], ["N", "2i", 0.2693, 0.688, 0.6907], ["H", "2i", 0.0507, 0.2663, 0.1595], ["H", "2i", 0.0948, 0.4008, 0.2322], ["H", "2i", 0.1928, 0.4109, 0.913], ["H", "2i", 0.1662, 0.5816, 0.5708], ["H", "2i", 0.2492, 0.0282, 0.1772], ["H", "2i", 0.2422, 0.0899, 0.4009], ["H", "2i", 0.2808, 0.5464, 0.9695], ["H", "2i", 0.439, 0.1237, 0.0326], ["H", "2i", 0.3859, 0.797, 0.8039], ["H", "2i", 0.5141, 0.6932, 0.3554], ["Mn", "1a", 0, 0, 0], ["C", "2i", 0.0423, 0.637, 0.8096], ["C", "2i", 0.1208, 0.5134, 0.9382], ["C", "2i", 0.1489, 0.1052, 0.67], ["C", "2i", 0.232, 0.6924, 0.1635], ["C", "2i", 0.3046, 0.6535, 0.5706], ["C", "2i", 0.3381, 0.19, 0.5385], ["C", "2i", 0.3682, 0.1631, 0.41], ["C", "2i", 0.4308, 0.7761, 0.7028], ["C", "2i", 0.499, 0.7146, 0.4538], ["O", "2i", 0.0541, 0.9326, 0.3469], ["O", "2i", 0.2242, 0.0757, 0.7864], ["O", "2i", 0.2073, 0.5936, 0.2771], ["O", "2i", 0.2569, 0.0953, 0.078]], "relaxed_in": "r²SCAN+rVV10", "starting_structure": "a measured one from the Crystallography Open Database"}, "ground_state": {"method": "r²SCAN+rVV10", "program": "dft", "energy_above_hull_meV_per_atom": 185, "magnetic_order": "ferromagnetic", "kind_of_order_is_decided_in_this_method": false}, "notes_on_the_results": {"notes": ["The conductivity isn't settled, since the calculation gives its phonons a mean width of 43.9% of their frequencies, counting none as over 100%, which is too wide for the method, whose limit is 8%. That width may be the method's error, since the crystal has stiff bonds, with phonons up to 3417 cm⁻¹, and where such bonds swing, as in a molecular ion, this method can overstate four-phonon scattering. Without four-phonon scattering, whose calculated rates are unsure once they are so high, the mean width would be 7.0%. The fitted force constants give no imaginary phonon.", "Much of the heat would pass by tunnelling between modes, which this method overestimates in a crystal of weakly bound layers, chains or molecules. The solution itself came to 3.40 W/(m K), as a mean over directions. That and the figures below may be far off, and count as no values. In our tests, crystals that were too anharmonic mostly came out at 0.4 to 0.9 times their measured conductivities, but CuI at 4 times. The force constants were fitted to the forces in 142 randomly displaced supercells, with Born charges found by perturbation theory with PBEsol+U, on the crystal as relaxed in that, with a U of 3.9 eV on Mn.", "By direction, the solution came to 3.11 W/(m K) along a, 3.19 along b and 4.18 along c, and its principal values are 1.59, 4.14 and 4.46. The lowest lies 40° from the normal to b and c. The lowest isn't settled, since much of it is tunnelling between modes, which this method overestimates across weakly bound layers or chains. The middle principal value, 4.14, may be too high, since 99% of it is tunnelling between modes, which this method overestimates across weakly bound chains or molecules.", "The heat capacity is 2.87 MJ/(m³ K). In displacements as large as classical thermal motion's, the cubic forces are 19% of the harmonic ones. The strongest bonds set that figure, which says little of a loosely held atom. Over all the modes, most of which carry little heat, the phonons' widths are on average 43.9% of their frequencies, and would be 7.0% without four-phonon scattering. Four-phonon collisions make 62% of the scattering of those that carry the heat.", "Half of the heat is carried by phonons below 42 cm⁻¹, and nine tenths below 326, in a spectrum that reaches 3417 and whose widest gap runs from 2227 to 3003. Half is carried by free paths of over 0.36 nm, in modes that hold 0.66% of the heat capacity. Half is carried by phonons that are faster than 1.9 km/s, and half by those that live longer than 0.22 ps. These medians follow whichever modes still carry the heat, so more scattering can raise them.", "By frequency, in steps of 50 cm⁻¹ from zero, the shares of the heat are 52, 12, 4, 5, 13, 4, 2, 1 and 4%, with 4% above 450. By branch, counted from the lowest at each wavevector, the first 6 carry 21, 28, 3, 2, 1 and 1%, and the other 147 together 45%.", "These are the 8 modes with the largest shares of the heat on this mesh of 105 wavevectors, each with its number of equivalent wavevectors, its frequency, speed and lifetime, and their joint share: branch 2 at q = (1/7, 1/5, 1/3), ×2, 28 cm⁻¹, 3.1 km/s, 1.2 ps, 8.1%; branch 1 at q = (1/7, −1/5, 0), ×2, 15 cm⁻¹, 3.2 km/s, 1.1 ps, 5.8%; branch 2 at q = (0, 1/5, 0), ×2, 21 cm⁻¹, 2.9 km/s, 1.3 ps, 5.4%; branch 2 at q = (2/7, 1/5, 1/3), ×2, 37 cm⁻¹, 3.9 km/s, 0.52 ps, 3.7%; branch 7 at q = (1/7, 1/5, 0), ×2, 73 cm⁻¹, 4.6 km/s, 0.22 ps, 2.6%; branch 1 at q = (0, 1/5, 0), ×2, 15 cm⁻¹, 1.9 km/s, 1.5 ps, 2.5%; branch 2 at q = (1/7, 2/5, 1/3), ×2, 31 cm⁻¹, 2.4 km/s, 0.86 ps, 2.5%; branch 2 at q = (0, 0, 1/3), ×2, 27 cm⁻¹, 2.5 km/s, 0.46 ps, 2.1%. The modes nearest Γ also stand for the longer waves that the mesh misses, so their shares, and those of the lowest frequencies, depend on the mesh. The four-phonon rates are sampled at random, so the lifetime and share of a mode that is scattered mostly that way can be far off.", "It would be 8% higher without four-phonon scattering, the same with one isotope of each element, and the same by relaxation times, which treat every collision as resisting the flow. Tunnelling between modes gives 99% of it, or 3.4 W/(m K), which is left out of the shares of the heat above. In grains of 100 nm, whose walls scatter every phonon, it is 3.40 W/(m K), or 100% as much. That includes 3.4 W/(m K) of tunnelling, which was calculated again with the walls' scattering added to the modes' widths. Of the heat in those grains, tunnelling aside, half is carried below 44 cm⁻¹ and nine tenths below 342, and the lowest three branches carry 51%. Tunnelling isn't calculated again for the mean values without four-phonon scattering and with one isotope of each element, but is held at 3.4 W/(m K).", "By the fitted force constants, the lowest optical mode at Γ is 45 cm⁻¹, with 70% of its kinetic energy on O (60% on O3) and 22% on C (16% on C4); and the lowest mode of the waves that double the cell, at q = (0, 0, 1/2), is 26 cm⁻¹, with 34% of its kinetic energy on C, 30% on O, 19% on Mn and 13% on N. Under 40 cm⁻¹ the fit can be off by tens of cm⁻¹, and can hide a weak instability. A mode can be low because its atoms are heavy, so these shares needn't show which atom is held most loosely.", "At 600 K its phonons are strongly damped. Heat then also shifts their frequencies, which is left out, and can change the value by a third or more. The widths and the four-phonon share may be too high, and the conductivity too low, since the crystal has stiff bonds, with phonons up to 3417 cm⁻¹, and where such bonds swing, as in a molecular ion, this method can overstate four-phonon scattering. Hydrogen's zero-point motion is large, and its effect on the force constants is left out. In our test, r²SCAN gave LiH 1.5 times its measured conductivity, and NaH 3 times a pressed pellet's.", "In its harmonic spectrum, by frozen waves, a mode at Γ or on the zone's boundary is too soft, beside the calculation's noise, to be sure of its frequency or that it's real.", "The remaining notes are on the crystal's structure and ground state.", "Its volume ends 7% smaller than in the measured structure from which it began. The calculation leaves out thermal and zero-point expansion.", "The magnetic order is undecided, since the lowest states are too close to rank with confidence."]}, "run_times": {"this_property": ["Drawing of randomly displaced supercells: 16 s on 4 vCPUs (AMD EPYC).", "r²SCAN+rVV10 single point, 146 runs (spin-polarised): from 9 s (153 atoms, 4 k-points) to 2.8 min (255 atoms, 8 k-points) on 16 vCPUs, summing to 2.2 h.", "PBEsol+U single point (51 atoms, 24 k-points, spin-polarised): 10 s on 16 vCPUs (Intel Xeon).", "PBEsol+U relaxation, 3 runs (51 atoms, spin-polarised): from 18 s (20 k-points, 2 steps) to 63 s (24 k-points, 18 steps) on 16 vCPUs (Intel Xeon), summing to 2.3 min.", "PBEsol+U single point with band energies, 2 runs (51 atoms, 84 k-points, spin-polarised): 47 s (bands at 39 k-points) and 76 s (bands at 83 k-points) on 16 vCPUs (Intel Xeon).", "PBEsol+U DFPT permittivity and Born charges with their ground state (51 atoms, 54 k-points, further k-points of its own for the field's response, spin-polarised): 3.6 min on 16 vCPUs (AMD EPYC).", "phono3py and FourPhonon, phonon Boltzmann transport with three-phonon scattering and randomly sampled four-phonon processes, after a fit of force constants to given forces (51 atoms, 105 three-phonon q-points): 2.0 h on 16 vCPUs (Intel Xeon).", "Together these used 70 vCPU-hours."]}}